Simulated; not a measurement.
{"formula": "Sr2CuO2F2", "space_group": "I4/mmm", "property": "band gap and magnetic moments under pressure", "method": {"name": "r²SCAN, from cells of slightly less and more volume with the shape and atoms relaxed, at 0 K", "program": "dft", "known_error": "In our tests of r²SCAN on nine mostly stiff crystals without moments, the gap's dE/d ln V was on average 1.0 eV from the measured one and its dE/dP 7 meV per GPa, though a soft crystal's error per GPa can be many times that, and those tests say nothing of a magnet's slopes."}, "notes": ["The remaining notes are on the crystal's structure and ground state.", "r²SCAN can choose the wrong magnetic order, or give one to a crystal that really has none."], "caution": "Some of these results are doubtful; see the notes after them.", "values": {"gap_slope_with_pressure_meV_per_GPa": 2.1, "gap_slope_with_log_volume_eV": -0.21, "least_direct_gap_slope_with_log_volume_eV": -0.38, "log_moment_slope_with_log_volume": 0.23, "hydrostatic_bulk_modulus_GPa": 100.0}, "structure": {"cell": {"a": 3.834, "c": 13.45}, "sites": [["Sr", "4e", 0, 0, 0.3734], ["Cu", "2a", 0, 0, 0], ["O", "4c", 0, 0.5, 0], ["F", "4e", 0, 0, 0.1895]], "relaxed_in": "r²SCAN", "starting_structure": "a calculated one from the Open Quantum Materials Database"}, "ground_state": {"method": "r²SCAN", "program": "dft", "energy_above_hull_meV_per_atom": 52, "band_gap_eV": 0.59, "magnetic_order": "antiferromagnetic"}, "notes_on_the_results": {"notes": ["With 2% less and more volume (steps of 0.02 in ln V), and the shape and atoms relaxed, in the same magnetic order, the pressure changes by +2.09 and −1.91 GPa, which is a bulk modulus of 100 GPa. Each 1% of volume changes a by 0.31% and c by 0.39%.", "The r²SCAN gap changes by +4 meV when squeezed and by −5 meV when stretched, so dE/d ln V is −0.21 eV and dE/dP is 2.1 meV per GPa.", "The least direct gap changes by +7 meV when squeezed and by −8 meV when stretched, so its dE/d ln V is −0.38 eV and its dE/dP is 3.8 meV per GPa.", "The integral of the spin density's size, which is 0.10 μB per atom, changes by −0.49% when squeezed and by +0.45% when stretched, so d ln m/d ln V is 0.23.", "A slope of under 1 eV in the volume is within the method's error, so even its sign is unsure.", "The remaining notes are on the crystal's structure and ground state.", "Another structure of this formula, one from the Materials Project in space group I4/mmm too but with its atoms arranged differently, lies 29 meV per atom below the crystal.", "Without a U, the gap in r²SCAN of a compound with moments on an open d shell can be several times too narrow."]}, "run_times": {"this_property": ["r²SCAN relaxation in a fixed cell, 6 runs (14 atoms, 200 k-points, spin-polarised): from 8 s to 23 s (both of those: 2 steps) on 16 vCPUs, summing to 81 s.", "r²SCAN single point with band energies, 3 runs (14 atoms, 200 k-points, bands at 48 k-points, spin-polarised): 12 to 17 s each on 16 vCPUs, summing to 42 s.", "Together these used 33 vCPU-minutes."]}}